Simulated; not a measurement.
{"formula": "Li3LaAs2", "space_group": "P-3m1", "property": "band gap under pressure", "method": {"name": "r²SCAN, from cells of slightly less and more volume with the shape and atoms relaxed, at 0 K", "program": "dft", "known_error": "In our tests of r²SCAN on nine mostly stiff crystals without moments, the gap's dE/d ln V was on average 1.0 eV from the measured one and its dE/dP 7 meV per GPa, though a soft crystal's error per GPa can be many times that."}, "structure": {"cell": {"a": 4.348, "c": 7.061}, "sites": [["Li", "1a", 0, 0, 0], ["Li", "2d", "1/3", "2/3", 0.1385], ["La", "1b", 0, 0, 0.5], ["As", "2d", "1/3", "2/3", 0.7608]], "relaxed_in": "r²SCAN", "starting_structure": "a calculated one from the Materials Project"}, "values": {"gap_slope_with_pressure_meV_per_GPa": -32.1, "gap_slope_with_log_volume_eV": 1.72, "least_direct_gap_slope_with_log_volume_eV": 1.77, "hydrostatic_bulk_modulus_GPa": 53.7}, "ground_state": {"method": "r²SCAN", "program": "dft", "energy_above_hull_meV_per_atom": 0, "band_gap_eV": 0.81, "magnetic_order": "none"}, "notes_on_the_results": {"notes": ["With 2% less and more volume (steps of 0.02 in ln V), and the shape and atoms relaxed, the pressure changes by +1.12 and −1.03 GPa, which is a bulk modulus of 53.7 GPa. Each 1% of volume changes a by 0.34% and c by 0.32%.", "The r²SCAN gap changes by −36 meV when squeezed and by +33 meV when stretched, so dE/d ln V is 1.72 eV and dE/dP is −32.1 meV per GPa.", "The least direct gap changes by −38 meV when squeezed and by +33 meV when stretched, so its dE/d ln V is 1.77 eV and its dE/dP is −33.0 meV per GPa.", "The remaining notes are on the crystal's structure and ground state.", "At its size, the gap in r²SCAN is typically 20 to 40% too narrow, by our tests, and can be under half the real one."]}, "run_times": {"this_property": ["r²SCAN relaxation in a fixed cell, 5 runs (6 atoms, 450 k-points): from 10 s (1 step) to 22 s (4 steps) on 4 vCPUs (AMD EPYC), summing to 76 s.", "r²SCAN single point with band energies, 3 runs (6 atoms, bands at 47 k-points): from 8 s (243 k-points) to 8 s (240 k-points) on 4 vCPUs (AMD EPYC), summing to 24 s.", "Together these used 6.7 vCPU-minutes."]}}